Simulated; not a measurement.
{"formula": "Mn3WO6", "space_group": "R-3", "property": "dielectric response", "method": {"name": "r²SCAN+U (U = 1.7 eV on Mn and 3 eV on W) finite displacements for the vibrations and the Born charges, by forces and Berry phases, and HSE06 perturbation theory for the electronic permittivity, at 0 K, in its magnetic order and averaged over that order's domains", "program": "dft", "known_error": "In our tests of this method on magnetic insulators in which HSE06 gave a value, most of them with a U, the electronic permittivity was typically 5% from the measured one (12 crystals, whose mean errors reached 10%), and the static one typically 7% (15, many measured at room temperature, whose mean errors reached 21%)."}, "notes": ["The indices and the reflectance, at normal incidence, hold well below the gap and above the vibrations, and the polarisability is by Clausius and Mossotti's relation. A single permittivity is a mean over directions, and the single index and the reflectance follow from the mean electronic permittivity. The principal indices are listed lowest first, and the birefringence is their spread.", "Tensors have x along a and y in the plane of a and b, and a Born tensor is that of the atom at its site's listed position, with a row for each direction of the field. An element's sites are numbered in the structure's order.", "The listed frequencies are harmonic, at Γ and transverse, with each degenerate set given once. Stability away from Γ wasn't calculated.", "The values leave out spin–orbit coupling.", "The remaining notes are on the crystal's structure and ground state.", "In our tests on oxides of divalent Mn or Ni, the gap in r²SCAN with a U was mostly too narrow, by up to 1.8 eV.", "r²SCAN+U can choose the wrong magnetic order, or give one to a crystal that really has none."], "caution": "Some of these results are doubtful; see the notes after them.", "values": {"static_permittivity": 29.5, "electronic_permittivity": 4.75, "ionic_permittivity": 24.7, "refractive_index": 2.18, "principal_refractive_indices": [2.166, 2.187, 2.187], "birefringence": 0.021, "reflectance_below_the_gap": 0.138, "electronic_polarisability_Å3_per_formula_unit": 15.8, "static_permittivity_tensor": [[34.1, 0, 0], [0, 34.1, 0], [0, 0, 20.2]], "electronic_permittivity_tensor": [[4.78, 0, 0], [0, 4.78, 0], [0, 0, 4.69]], "born_charges_e": [{"site": "Mn", "mean": 2.51, "tensor": [[2.34, -0.07, -0.05], [0, 2.79, -0.09], [-0.34, 0.09, 2.4]]}, {"site": "W1", "mean": 7.99, "tensor": [[7.74, -0.2, 0], [0.2, 7.74, 0], [0, 0, 8.49]]}, {"site": "W2", "mean": 7.94, "tensor": [[8.36, 0.23, 0], [-0.23, 8.36, 0], [0, 0, 7.12]]}, {"site": "O1", "mean": -2.57, "tensor": [[-2.18, 0.64, -0.66], [0.57, -3.16, 1.15], [-0.46, 1.0, -2.37]]}, {"site": "O2", "mean": -2.6, "tensor": [[-1.87, 0.56, -0.45], [0.56, -3.29, 0.99], [-0.31, 1.14, -2.63]]}], "infrared_active_frequencies_cm-1": [75, 87, 118, 148, 171, 179, 202, 218, 234, 253, 278, 294, 317, 319, 377, 410, 517, 555, 598, 611], "permittivity_that_each_adds": [3.66, 0.19, 1.79, 0.19, 8.34, 1.48, 0.51, 0.43, 0.19, 0.94, 0.76, 0.84, 1.13, 2.2, 0.22, 0.05, 0.34, 1.03, 0.11, 0.33], "other_optical_frequencies_cm-1": [136, 163, 164, 179, 197, 216, 231, 232, 253, 261, 415, 423, 429, 456, 624, 679, 801, 806], "highest_polar_longitudinal_frequency_cm-1": 744}, "structure": {"cell": {"a": 8.89, "c": 10.475}, "sites": [["Mn", "18f", 0.039, 0.2684, 0.2103], ["W", "3a", 0, 0, 0], ["W", "3b", 0, 0, 0.5], ["O", "18f", 0.0194, 0.1817, 0.8893], ["O", "18f", 0.0257, 0.1929, 0.3996]], "relaxed_in": "r²SCAN+U (U = 1.7 eV on Mn and 3 eV on W)", "starting_structure": "a measured one from the Crystallography Open Database"}, "ground_state": {"method": "r²SCAN+U", "program": "dft", "energy_above_hull_meV_per_atom": 14, "magnetic_order": "ferrimagnetic", "kind_of_order_is_decided_in_this_method": false}, "notes_on_the_results": {"notes": ["Perturbation theory here doesn't take r²SCAN with spin, so the electronic permittivity is HSE06's, on the same structure. The field's k-mesh was a little too coarse. So HSE06's response is corrected by half of the change that PBEsol+U shows from that mesh to a converged one, since HSE06's electronic permittivity changed by about that share in our tests. Uncorrected, the mean electronic permittivity is 4.69.", "Of the 24.7 that the ions add to the mean permittivity, 8.34 comes from the vibration at 171 cm⁻¹ (kinetic energy 46% O, 36% Mn and 19% W), 3.66 from that at 75 cm⁻¹ (54% W, 36% Mn and 10% O) and 2.20 from that at 319 cm⁻¹ (76% O, 14% Mn and 10% W). The polar vibrations' mean frequency, weighted by what each adds and taken over inverse squares, is 141 cm⁻¹.", "The lowest optical vibration's kinetic energy is 54% W, 36% Mn and 10% O, and the highest one's 100% O.", "The structure's symmetry forbids piezoelectricity.", "For comparison, the crystal was relaxed again and calculated wholly in PBEsol, with a U of 3.9 eV on Mn and 6.2 eV on W. Its volume there is 0.3% larger. That gives a mean electronic permittivity of 5.30 and a static one of 30.8, with the lowest vibration at 72 cm⁻¹. That relaxation, and any run in PBEsol with phonons or Berry phases, count in this record's times, but not in its values.", "The remaining notes are on the crystal's structure and ground state.", "The magnetic order is undecided, since the lowest states are too close to rank with confidence.", "The gap depends on the order: in r²SCAN+U and on the same k-points, another state, with opposed spins and no net moment, has a gap that is 0.32 eV wider."]}, "run_times": {"this_property": ["r²SCAN+U finite-difference Γ-point phonons with their ground state (20 atoms, 72 k-points, spin-polarised): 24 min on 16 vCPUs (AMD EPYC).", "r²SCAN+U single point with Berry-phase polarisation, 61 runs (20 atoms, 5×5×5 k-mesh, spin-polarised): 93 s to 4.2 min each on 16 vCPUs (AMD EPYC), summing to 2.5 h.", "HSE06 single point (20 atoms, 16 k-points, spin-polarised): 39 s on 16 vCPUs (AMD EPYC).", "HSE06 DFPT permittivity and Born charges with their ground state (20 atoms, 16 k-points, spin-polarised): 23 min on 16 vCPUs (AMD EPYC).", "PBEsol+U single point (20 atoms, 36 k-points, spin-polarised): 20 s on 4 vCPUs (AMD EPYC).", "PBEsol+U single point, 2 runs (20 atoms, 168 k-points, spin-polarised): 21 to 24 s each on 16 vCPUs (AMD EPYC).", "PBEsol+U single point with band energies, 6 runs (20 atoms, 168 k-points, spin-polarised): from 20 s (bands at 30 k-points) to 39 s (bands at 177 k-points) on 16 vCPUs (AMD EPYC), summing to 2.9 min.", "PBEsol+U DFPT permittivity and Born charges with their ground state (20 atoms, 16 k-points, spin-polarised): 77 s on 16 vCPUs (AMD EPYC).", "PBEsol+U DFPT permittivity and Born charges with their ground state (20 atoms, 72 k-points, 288-point k-mesh for the field's response in a reduced basis, spin-polarised): 5.6 min on 32 vCPUs (AMD EPYC).", "PBEsol+U relaxation (20 atoms, 36 k-points, spin-polarised, 5 steps): 13 s on 16 vCPUs (AMD EPYC).", "PBEsol+U DFPT Γ-point phonons, permittivity and Born charges with their ground state (20 atoms, 54 k-points, 288-point k-mesh for the field's response in a reduced basis, spin-polarised): 15 min on 32 vCPUs (AMD EPYC).", "Together these used 65 vCPU-hours."]}}